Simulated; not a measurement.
{"formula": "NaCdAlF6", "space_group": "Pnma", "property": "elastic stiffness", "method": {"name": "r²SCAN, from the stresses under strains of about 1% with the atoms relaxed, at 0 K", "program": "dft", "known_error": "In our tests of r²SCAN on semiconductors and insulators without moments, the bulk modulus was typically 6% from the measured one (167 crystals), and the shear modulus 4%, mostly too high (57)."}, "notes": ["The constants are the independent ones, in Voigt's notation, with x along a and y in the plane of a and b.", "The first three moduli are a polycrystal's, as Hill's means of Reuss's and Voigt's bounds, and they give the sound speeds and the Debye temperature. The hydrostatic bulk modulus is a single crystal's, in the limit of zero pressure. The minimum conductivity is Cahill's estimate of what vibrations alone would carry in the same solid fully disordered, at high temperature, and isn't the crystal's.", "An elastically stable crystal can still have unstable vibrations.", "The remaining notes are on the crystal's structure and ground state.", "The gap of a halide in r²SCAN is typically 25 to 35% too narrow, by our tests."], "structure": {"cell": {"a": 12.444, "b": 3.643, "c": 9.906}, "sites": [["Na", "4c", 0.086, 0.25, 0.175], ["Cd", "4c", 0.3799, 0.25, -0.0019], ["Al", "4c", 0.1638, 0.25, 0.8182], ["F", "4c", 0.0252, 0.25, 0.8529], ["F", "4c", 0.0415, 0.25, 0.4003], ["F", "4c", 0.1436, 0.25, 0.6366], ["F", "4c", 0.1988, 0.25, 0.9949], ["F", "4c", 0.3081, 0.25, 0.7847], ["F", "4c", 0.334, 0.25, 0.3114]], "relaxed_in": "r²SCAN", "starting_structure": "a measured one from the Crystallography Open Database"}, "values": {"bulk_modulus_GPa": 64.7, "shear_modulus_GPa": 28.3, "young_modulus_GPa": 74.1, "poisson_ratio": 0.31, "elastically_stable": true, "elastic_constants_GPa": {"C11": 102, "C12": 42.5, "C13": 52.1, "C22": 169, "C23": 38.0, "C33": 72.4, "C44": 25.9, "C55": 29.0, "C66": 27.0}, "density_g_per_cm3": 4.09, "hydrostatic_bulk_modulus_GPa": 61.8, "bulk_modulus_bounds_GPa": [61.8, 67.6], "shear_modulus_bounds_GPa": [26.2, 30.4], "universal_anisotropy_index": 0.9, "bulk_over_shear_modulus": 2.29, "young_moduli_along_x_y_z_GPa": [62.9, 145, 44.0], "linear_compressibilities_along_x_y_z_per_TPa": [3.69, 2.81, 9.68], "longitudinal_sound_speed_km_per_s": 5.01, "transverse_sound_speed_km_per_s": 2.63, "mean_sound_speed_km_per_s": 2.94, "debye_temperature_K": 378, "minimum_lattice_thermal_conductivity_W_per_m_K": 1.1}, "ground_state": {"method": "r²SCAN", "program": "dft", "energy_above_hull_meV_per_atom": 0, "magnetic_order": "none"}, "run_times": {"this_property": ["r²SCAN relaxation in a fixed cell for the elastic constants, 7 runs (36 atoms, 48 k-points): from 17 s (3 steps) to 75 s (5 steps) on 16 vCPUs, summing to 4.4 min."]}}